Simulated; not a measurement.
{"formula": "NbNiAl", "space_group": "I4mm", "property": "electric field gradients and quadrupole couplings", "method": {"name": "r²SCAN", "program": "our DFT code", "known_error": "In our tests on 74 crystals, 83 quadrupole couplings of various elements lay typically 10% from the measured ones, and within 25% four times in five, though small ones can be far off."}, "notes": ["The gradients are for atoms at rest. Vzz is the tensor's principal value of largest size. A coupling is the size of eQVzz/h, for the isotope's tabulated quadrupole moment Q (Stone, IAEA, INDC(NDS)-0833, 2021).", "The gradient at Ni is less sure than the known error says. In our repeats of gradients over 0.3 × 10²¹ V/m² that passed our other checks, our DFT code's and VASP's sizes differed by over a quarter at 17 of 48 sites of Ni and 12 of 44 of Ir, against 4% of all others."], "caution": "Some of these results are doubtful; see the notes after them.", "values": {"sites": {"Nb": {"Vzz_1e21_V_per_m2": 1.76, "asymmetry": 0.0, "isotope": "93Nb", "quadrupole_coupling_size_MHz": 13.6, "highest_NQR_line_MHz": 2.27}, "Ni": {"Vzz_1e21_V_per_m2": -1.7, "asymmetry": 0.0, "isotope": "61Ni", "quadrupole_coupling_size_MHz": 6.65, "highest_NQR_line_MHz": 3.32}, "Al": {"Vzz_1e21_V_per_m2": -0.8, "asymmetry": 0.0, "Vzz_axis": "along c", "isotope": "27Al", "quadrupole_coupling_size_MHz": 2.83, "highest_NQR_line_MHz": 0.849}}}, "structure": {"cell": {"a": 2.822, "c": 10.562}, "sites": [["Nb", "2a", 0, 0, 0], ["Ni", "2a", 0, 0, 0.3235], ["Al", "2a", 0, 0, 0.6905]], "relaxed_in": "r²SCAN", "starting_structure": "a calculated one from the Alexandria database"}, "ground_state": {"method": "r²SCAN", "program": "our DFT code", "energy_above_hull_meV_per_atom": 51, "magnetic_order": "none"}, "notes_on_the_results": {"notes": ["By Löwdin's projections, Al's p orbital along the axis of Vzz holds 0.88 electrons, and the two across it 0.78 each on average. These counts move charge from anions to cations, so they compare only between sites with like neighbours, and to about 0.03 electron. In our tests an imbalance of under 0.2 electron followed the gradient poorly.", "At Nb and Ni, a coarser mesh of k-points may change the gradient by up to a quarter, or by 0.04 × 10²¹ V/m² where it is small.", "The remaining notes are on the crystal's structure and ground state.", "The crystal lies 51 meV per atom above another structure of this formula, one from Alexandria in space group Imma."]}, "run_times": {"this_property": ["Our DFT code, r²SCAN single point with electric field gradients (3 atoms, 24,696 k-points): 12 s on 16 vCPUs (AMD EPYC).", "Our DFT code, r²SCAN single point with electric field gradients (3 atoms, 10,800 k-points): 31 s on 4 vCPUs (Intel Xeon).", "Our DFT code, r²SCAN single point (3 atoms, 6,561 k-points): 26 s on 4 vCPUs (Intel Xeon).", "Together these used 7.0 vCPU-minutes."]}}